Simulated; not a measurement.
{"formula": "Na2Cr2TiSe6", "space_group": "C2/m", "property": "effective masses", "method": {"name": "r²SCAN without spin–orbit coupling or phonons, as the bare bands' conductivity masses, averaged over each edge's carriers at 300 K", "program": "The DFT code and BoltzTraP2 26.3.1", "known_error": "We have no test on magnets, whose masses depend strongly on the functional."}, "notes": ["A carrier's mass is the harmonic mean over directions.", "The distance to the next band is the least at one k-point, among the states within 0.1 eV of the edge.", "A density-of-states mass is that of one band with both spins which would hold as many carriers.", "The moments are held in their order, which a real crystal may have lost at 300 K. Another order, even of nearly the same energy, can halve or double a heavy mass.", "Coordinates of k are in the reciprocal axes of the conventional cell.", "The remaining notes are on the crystal's structure and ground state.", "r²SCAN can choose the wrong magnetic order, or give one to a crystal that really has none."], "caution": "Some of these results are doubtful; see the notes after them.", "values": {"electron_mass_mₑ": 2.0, "electron_masses_by_direction_mₑ": {"along a": 1.4, "along b": 1.7, "normal to the ab plane": 6.6}, "electron_density_of_states_mass_mₑ": 4.0, "effective_density_of_conduction_states_at_300_K_per_cm3": 2e+20, "conduction_bottom_at": "zone-boundary point k = (0.5, 0.5, −0.5)", "distance_to_the_next_conduction_band_of_its_spin_eV": 0.01, "distance_to_the_conduction_bottom_of_the_other_spin_eV": 0.06, "hole_mass_mₑ": 0.94, "hole_masses_by_direction_mₑ": {"along b": 0.63, "along a": 0.65, "normal to the ab plane": 16}, "hole_density_of_states_mass_mₑ": 1.4, "effective_density_of_valence_states_at_300_K_per_cm3": 4e+19, "valence_top_at": "Γ", "distance_to_the_next_valence_band_of_its_spin_eV": 0.0, "distance_to_the_valence_top_of_the_other_spin_eV": 0.08}, "structure": {"cell": {"a": 6.373, "b": 11.029, "c": 7.314, "beta": 106.87}, "sites": [["Na", "4g", 0, 0.1657, 0], ["Cr", "4h", 0, 0.3322, 0.5], ["Ti", "2c", 0, 0, 0.5], ["Se", "4i", 0.2682, 0, 0.2962], ["Se", "8j", 0.2365, 0.1674, 0.7043]], "relaxed_in": "r²SCAN", "starting_structure": "a calculated one from the Alexandria database"}, "ground_state": {"method": "r²SCAN", "program": "dft", "energy_above_hull_meV_per_atom": 3, "magnetic_order": "ferromagnetic", "kind_of_order_is_decided_in_this_method": false}, "notes_on_the_results": {"notes": ["HSE06 puts the conduction bottom at zone-boundary point k = (0, 1, 0), so the electrons' masses may differ from these.", "The gap of these bands, 0.66 eV, is well under HSE06's, 1.15, but HSE06 can overstate the gaps of such compounds, so either may be the nearer.", "The remaining notes are on the crystal's structure and ground state.", "The magnetic order is undecided, since the lowest states are too close to rank with confidence.", "Without a U, the gap in r²SCAN of a compound with moments on an open d shell can be several times too narrow."]}, "run_times": {"this_property": ["r²SCAN single point with band energies, 5 runs (11 atoms, 192 k-points, spin-polarised): from 10 s (bands at 72 k-points) to 72 s (bands at 320 k-points) on 16 vCPUs, summing to 3.3 min.", "BoltzTraP2, band interpolation and Boltzmann transport (11 atoms, 10 bands, 581 irreducible k-points): 10 s on 4 vCPUs (AMD EPYC).", "Together these used 54 vCPU-minutes."]}}